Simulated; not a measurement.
{"formula": "Ag2P2O7", "space_group": "C2/c", "property": "refractive index and optical absorption", "method": {"name": "r²SCAN by independent particles, moved to HSE06's gap, without excitons, local fields, phonons or spin–orbit coupling", "program": "dft", "known_error": "We have no test on magnets, and in our tests on 54 other crystals with direct gaps over 1.2 eV, it missed the refractive index measured below the gap by 3% on average."}, "notes": ["The onsets share the error of HSE06's gap. We have no test on such magnets, and in our tests on 44 magnetic insulators of 3d metals HSE06 missed the measured gap by 0.7 eV on average.", "Coordinates of k are in the reciprocal axes of the conventional cell.", "The remaining notes are on the crystal's structure and ground state.", "r²SCAN can choose the wrong magnetic order, or give one to a crystal that really has none."], "caution": "Some of these results are doubtful; see the notes after them.", "values": {"refractive_index_at_long_wavelengths": 2.21, "electronic_permittivity": 4.9, "refractive_index_at_589_nm": 3.53, "refractive_index_at_589_nm_by_polarisation": {"at 36° from a": 2.75, "along b": 3.38, "at 43° from c": 4.47}, "birefringence_at_long_wavelengths": 0.39, "birefringence_at_589_nm": 1.714, "abbe_number": null, "onset_of_direct_absorption_at_1_per_μm_eV": 2.08, "onset_above_band_gap_eV": 0.03, "onset_of_direct_absorption_at_10_per_μm_eV": 2.13, "direct_absorption_at_589_nm_per_μm": 5.2, "efficiency_of_an_ideal_solar_cell_0.5_μm_thick_by_direct_absorption_percent": 19.6}, "structure": {"cell": {"a": 13.695, "b": 5.066, "c": 8.607, "beta": 97.22}, "sites": [["Ag", "4a", 0, 0, 0], ["Ag", "4c", 0.25, 0.25, 0], ["P", "8f", 0.1069, 0.3888, 0.2622], ["O", "4e", 0, 0.5317, 0.25], ["O", "8f", 0.1101, 0.2701, 0.0963], ["O", "8f", 0.1117, 0.1819, 0.3896], ["O", "8f", 0.1829, 0.3958, 0.7847]], "relaxed_in": "r²SCAN", "starting_structure": "a guess, made by putting other elements into another crystal's structure, and relaxing or resizing it with learned potentials"}, "ground_state": {"method": "r²SCAN", "program": "dft", "energy_above_hull_meV_per_atom": 0, "magnetic_order": "ferrimagnetic"}, "notes_on_the_results": {"notes": ["Every transition is moved up by 1.41 eV, which makes the least direct gap 2.08 eV, as in HSE06. The band gap in HSE06 is 2.05 eV, and without a phonon or the flip of a spin nothing is absorbed between the two.", "The transition across r²SCAN's least direct gap, at the zone-boundary point k = (1, 0, 0), is weak: its Kane energy 2|p|²/m is 0.74 eV, as a mean over polarisations. That is summed over the 2 transitions within about 0.03 eV of the lowest. No transition at that point up to 3.0 eV higher has a mean Kane energy of 1 eV. But absorption is strong just above that gap, so the transition across the least direct gap doesn't describe the edge.", "The polarisations' onsets lie close together: their spread, from where one reaches 1 per μm to where all do, is 0.02 eV.", "Up to 9 eV, the mean ε₂, smoothed, has peaks of 13 at 2.4 eV and 2.5 at 3.7 eV.", "Light of 589 nm lies above the direct gap, so the index there is the real part of a complex one, which we haven't tested and which can change fast with the wavelength. The mean index doesn't rise from 656 nm to 486, where it is 2.77 and 1.94, so it has no Abbe number.", "The mean indices, the absorption, its onsets and the efficiency are from n and k averaged over the three principal polarisations, whose permittivities are the eigenvalues of the complex tensor. The electronic permittivity is the mean of those eigenvalues in the static limit, and so needn't be the mean index squared. At 589 nm the three polarisations have indices of 2.76, 3.38 and 4.46, and coefficients 4πk/λ of 3.3, 0.86 and 11 per μm. Where the polarisations differ much, a real film or powder can be far from their mean, depending on its grains' size and orientation.", "Sunlight (AM1.5G) offers 13.5 mA/cm² above the band gap of 2.05 eV, of which a film 500 nm thick on a mirror, with no reflection at its front, absorbs 12.2. With only the radiative loss of a perfect absorber with that gap, a film's efficiency would be 19.6%. That is as uncertain as the absorption near the edge.", "At photon energies where a polarisation has a negative ε₁ and an ε₂ under 0.05, it reflects light and hardly absorbs it, so its k counts as zero in the absorption, the onsets and the efficiency.", "The shift exceeds the gap that it corrects, so the strength of the absorption near the edge is uncertain. Where that absorption is strong, the index is uncertain too, even at long wavelengths. In a magnet one shift for all transitions is crude, and those within an ion's own shell, which colour many such crystals, are missing. Local fields, which are strong in a molecule or a molecular ion, would lower the index most along its bonds, and can halve the birefringence.", "The remaining notes are on the crystal's structure and ground state.", "Its opposed Ag moments are equal, as in an antiferromagnet, and it counts as ferrimagnetic only because no symmetry relates their sites.", "Without a U, the gap in r²SCAN of a compound with moments on an open d shell can be several times too narrow."]}, "run_times": {"this_property": ["HSE06 single point with band energies (22 atoms, 30 k-points, bands at 9 k-points, spin-polarised): 84 s on 16 vCPUs (AMD EPYC).", "r²SCAN single point with independent-particle optics, 2 runs (22 atoms, 162 k-points, spin-polarised): 48 s (1 k-point for the optics, 29 empty bands) and 12 min (65 empty bands) on 16 vCPUs (AMD EPYC).", "Together these used 3.9 vCPU-hours."]}}